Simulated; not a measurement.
{"formula": "Ca3Mn3N5", "space_group": "P-1", "property": "magnetic ground state among collinear orders", "method": {"name": "r²SCAN", "program": "dft", "known_error": "On insulators without a U in our tests, it told rightly whether a magnet has a net moment or is an antiferromagnet in 124 of 135, missed measured ordered moments by 0.4 μB on average, and gave an order to 9 of 22 that really have none. Its competing phases and elements may have used one too. Put on one zero, their energies agreed within 0.13 meV per atom in nine of ten, but about one magnetic run in fifty ended in another state."}, "notes": ["The moments are spins alone, and a site's is that within a sphere whose radius is about 0.4 of its atom's shortest bond.", "A label such as Mn1 counts that element's sites, in the structure's order."], "caution": "Some of these results are doubtful; see the notes after them.", "values": {"magnetic_order": "antiferromagnetic", "kind_of_order_is_decided_in_this_method": true, "net_moment_μB_per_formula_unit": 0.0, "site_moments_μB": {"Mn1": [2.65, -2.65], "Mn2": [3.27, -3.27], "Mn3": [1.56, -1.56], "N5": [0.06, -0.06]}, "list_of_orders": [{"order": "the ground state's order (spins opposed in all of the Mn3–Mn3 pairs at 2.46 Å, all of the Mn1–Mn1 pairs at 2.52 Å, all of the Mn2–Mn3 pairs at 3.18 Å, none of the Mn1–Mn3 pairs at 3.37 Å, all of the Mn1–Mn2 pairs at 3.39 Å, all of the Mn2–Mn3 pairs at 3.70 Å and none of the Mn1–Mn2 pairs at 3.99 Å)", "energy_meV_per_magnetic_atom": -348}, {"order": "spins opposed in all of the Mn3–Mn3 pairs at 2.46 Å, all of the Mn1–Mn1 pairs at 2.52 Å, all of the Mn2–Mn3 pairs at 3.18 Å, none of the Mn1–Mn3 pairs at 3.37 Å, none of the Mn1–Mn2 pairs at 3.39 Å, all of the Mn2–Mn3 pairs at 3.70 Å and all of the Mn1–Mn2 pairs at 3.99 Å", "energy_meV_per_magnetic_atom": -339}, {"order": "spins opposed in all of the Mn3–Mn3 pairs at 2.46 Å, all of the Mn1–Mn1 pairs at 2.52 Å, none of the Mn2–Mn3 pairs at 3.18 Å, none of the Mn1–Mn3 pairs at 3.37 Å, none of the Mn1–Mn2 pairs at 3.39 Å, all of the Mn2–Mn3 pairs at 3.70 Å and all of the Mn1–Mn2 pairs at 3.99 Å", "energy_meV_per_magnetic_atom": -328}, {"order": "parallel spins", "energy_meV_per_magnetic_atom": 0}]}, "structure": {"cell": {"a": 5.728, "b": 6.802, "c": 8.322, "alpha": 106.87, "beta": 106.35, "gamma": 93.78}, "sites": [["Ca", "2i", 0.1457, 0.1793, 0.2002], ["Ca", "2i", 0.1651, 0.3735, 0.8798], ["Ca", "2i", 0.3047, 0.9062, 0.5935], ["Mn", "2i", 0.2042, 0.4521, 0.5691], ["Mn", "2i", 0.3839, 0.6374, 0.2783], ["Mn", "2i", 0.4022, 0.8206, 0.9699], ["N", "2i", 0.1085, 0.553, 0.373], ["N", "2i", 0.2085, 0.7251, 0.0734], ["N", "2i", 0.279, 0.0278, 0.8917], ["N", "2i", 0.3371, 0.2019, 0.5029], ["N", "2i", 0.4488, 0.6075, 0.7992]], "relaxed_in": "r²SCAN", "starting_structure": "a calculated one from the Materials Project"}, "ground_state": {"method": "r²SCAN", "program": "dft", "energy_above_hull_meV_per_atom": 47}, "notes_on_the_results": {"notes": ["By their coarse meshes of k-points, the list's energies can be several meV off.", "Spins are opposed in all of the Mn3–Mn3 pairs at 2.46 Å and in all of the Mn1–Mn1 pairs at 2.52 Å. The pairs that N bridges at over 140° are Mn–N–Mn at 3.70 Å (151°), all opposed; and Mn–N–Mn at 3.99 Å (160°), all parallel.", "This is the lowest state found from 63 collinear starts. The list's distances and energies, per Mn, are from rougher runs with fewer k-points, on one structure close to the final one. With the two compared states relaxed and with the full k-points, this state lies 66 meV per Mn below the state that parallel spins led to. Some spins of a parallel start turned over by themselves, so there is no relaxed parallel state to compare with. The list leaves out further states, from −314 up.", "Calculated moments can open a gap as narrow as this crystal's in one that is really a metal, as r²SCAN's do in TaSe₂, though a real gap may also be wider."]}}